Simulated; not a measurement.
{"formula": "Au2BiSb", "space_group": "R-3m", "property": "electric field gradients and quadrupole couplings", "method": {"name": "r²SCAN+rVV10", "program": "dft", "known_error": "These runs use's own PAW data, which differ from the ground state's."}, "notes": ["Spin–orbit coupling is left out, which can move the gradients at and beside Au, Bi and Sb. In our tests it moved some heavy elements' by next to nothing, and Bi's in Bi₂Se₃ by over half."], "caution": "Some of these results are doubtful; see the notes after them.", "values": {"sites": {"Au": {"Vzz_1e21_V_per_m2": 0.9, "asymmetry": 0.0, "isotope": "197Au", "quadrupole_coupling_size_MHz": 11.9, "highest_NQR_line_MHz": 5.94}, "Bi": {"Vzz_1e21_V_per_m2": 0.32, "asymmetry": 0.0, "Vzz_axis": "along c", "isotope": "209Bi", "quadrupole_coupling_size_MHz": 3.24, "highest_NQR_line_MHz": 0.539}, "Sb": {"Vzz_1e21_V_per_m2": 1.08, "asymmetry": 0.0, "isotope": "121Sb", "quadrupole_coupling_size_MHz": 14.2, "highest_NQR_line_MHz": 4.26}}}, "structure": {"cell": {"a": 4.079, "c": 19.885}, "sites": [["Au", "6c", 0, 0, 0.2446], ["Bi", "3a", 0, 0, 0], ["Sb", "3b", 0, 0, 0.5]], "relaxed_in": "r²SCAN+rVV10", "starting_structure": "a calculated one from the Alexandria database"}, "ground_state": {"method": "r²SCAN+rVV10", "program": "dft", "energy_above_hull_meV_per_atom": 31, "magnetic_order": "none"}, "notes_on_the_results": {"notes": ["The gradients are for atoms at rest. Vzz is the tensor's principal value of largest size. A coupling is the size of eQVzz/h, for the isotope's tabulated quadrupole moment Q (Stone, IAEA, INDC(NDS)-0833, 2021, and for Bi arXiv:2503.19488).", "At Bi, a coarser mesh of k-points changes the gradient by 11%.", "By Löwdin's projections in the DFT code, Bi's p orbital along the axis of Vzz holds 1.08 electrons, and the two across it 1.08 each on average. These counts move charge from anions to cations, so they compare only between sites with like neighbours, and to about 0.03 electron. In our tests an imbalance of under 0.2 electron followed the gradient poorly.", "The gradient at Au is less sure than the known error says. Those of linear gold(I) were 11 to 38% too small, and those of square-planar gold(III) up to 1.9 mm/s off, most of all where the measured one is near zero.", "At Au and Sb, a coarser mesh of k-points may change the gradient by up to a quarter, or by 0.04 × 10²¹ V/m² where it is small."]}, "run_times": {"this_property": ["r²SCAN+rVV10 single point with electric field gradients (4 atoms, 10,976 k-points): 2.7 min on 4 vCPUs (Intel Xeon).", "r²SCAN+rVV10 single point with electric field gradients on a coarser k-mesh as a check (4 atoms, 4,000 k-points): 68 s on 4 vCPUs (Intel Xeon).", "r²SCAN+rVV10 single point (4 atoms, 2,560 k-points): 35 s on 4 vCPUs (AMD EPYC).", "Together these used 18 vCPU-minutes."]}}